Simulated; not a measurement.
{"material": "amorphous SiO₂/largely crystalline HfO₂ with an oxide layer of 75% Nb and 25% Th", "family": "dipole layers between amorphous silica and largely crystalline hafnia", "design": {"dopant": "Nb", "codopant": "Th", "share": 25}, "added_cations_1e14_per_cm2": {"Nb": 5.44, "Th": 1.81}, "method": "Learned potentials made this structure. NEP89 quenched the two films, and PET-MAD relaxed them, and then, with every mass set to 25 u, melted the middle of the stack at 5000 K, held it at 3200 K for 4.5 ps, cooled it to 1400 K in 9 ps and then to 100 K, and relaxed it. r²SCAN at 500 eV (PAW, Γ point, dipole correction) then relaxed it for up to 12 steps, towards 0.12 eV/Å. Atoms tagged 0 stayed where the potentials put them, and those tagged 2 moved as one body. The undoped stacks' and crystalline oxides' values were calculated beforehand in the DFT code, with the same PAW files. A threshold shift is the vacuum step of a blank, which is the same stack with a layer of HfO₂, less this stack's.", "check_against_measurements": "This method missed its check: for six elements, differences between mean shifts were 0.32 V off, where 0.25 was allowed and predicting no change gives 0.44. That supports a large change's direction, and not its size. The other quantities are unchecked. No measured shift was compared for Nb. No measured shift was compared for Th.", "limits": "There is no silicon channel, gate metal or fixed charge, and the layer was put at the interface by hand. The potentials have no explicit long-range electrostatics. PET-MAD's energies favour large dipoles more than r²SCAN's do, so it probably exaggerates differences between layers. The slab's free faces can set its gap. The melt's height is fixed by an assumed volume for each oxide, which the added thickness mostly repeats.", "note": "This is one small glass. Its step scatters from glass to glass by 0.6 to 1.2 V, depending on the layer, so only the mean of many is a prediction. A state's shares are as the DFT code divides it among the atoms, and another division would give other shares.", "zero_of_the_shifts": "The blank only adds HfO₂ to HfO₂, which should shift nothing, yet its vacuum step lies 0.26 ± 0.05 V from that of the stack with no layer, for an unknown cause. So the zero of these shifts is unsure by about that much, and those from the blank were mostly more negative than the measured ones. This layer's mean shift is negative from the blank and positive from the stack with no layer, so the calculation doesn't show which way it moves a threshold.", "threshold_shift_of_all_cells_V": {"mean": -0.131, "standard_error": 0.058, "cells": 126, "mean_from_the_stack_with_no_layer": 0.15}, "r2SCAN": {"vacuum_step_hafnia_less_silica_eV": -1.697, "slab_gap_eV": 3.319, "highest_filled_state_shares": {"O": 0.94, "Si": 0.01, "Hf": 0.02, "Nb": 0.0, "Th": 0.03}, "lowest_empty_state_shares": {"O": 0.32, "Si": 0.0, "Hf": 0.05, "Nb": 0.62, "Th": 0.0}, "threshold_shift_V": 0.269, "largest_force_left_eV_per_angstrom": 0.103, "dopants": {"Nb": {"effective_coordination_number": 4.96, "oxygen_bond_angstrom": 1.936, "share_of_its_oxygens_on_Si": 0.23, "share_of_its_oxygens_on_Hf": 0.58}, "Th": {"effective_coordination_number": 5.79, "oxygen_bond_angstrom": 2.327, "share_of_its_oxygens_on_Si": 0.18, "share_of_its_oxygens_on_Hf": 0.73}}, "Si_O_Si_bridges": 42, "oxygens_on_one_Si": 12, "O_O_bonds": 0}, "structure_from_the_learned_potentials": {"cell_angstrom": [10.5, 10.5, 30.0], "elements": "O Si Si Si O O O Si O O O Si Si O Si O Si Si Si O Si O O Si O O O Si Si O O O O O Si O O Si O O Si O O O O Si O O Si O O O O Si O Si O O O Si Si O O Si O O O O O O O O O O O O O O O Hf O O O Hf O O O Hf O O Hf O Hf O O O O Hf O O O Hf O O Hf O O Hf Hf Hf O O O Hf O Hf O O O O O Hf Hf Hf Hf O O O Hf Hf O O Hf O O O Hf Hf Hf O Hf O O O O O O Nb Th O O Nb Nb O O O O O Nb O O O O O Nb Th O O Nb O O", "tags": "001111000001101110010001101001100011101001111100110101001111100011011110122121111112121212212111211222211221211221212212121221111222122211212221111111111111111111111111111", "positions_angstrom": [[3.377, 3.662, 6.026], [4.443, 4.417, 7.01], [7.296, 6.618, 9.137], [4.29, 1.02, 12.249], [9.764, 6.289, 11.29], [3.518, 9.856, 19.601], [4.053, 10.207, 8.475], [3.452, 9.07, 7.472], [10.32, 10.194, 5.84], [0.429, 7.787, 7.123], [9.6, 4.135, 7.337], [4.125, 6.135, 13.898], [4.919, 9.831, 9.879], [0.727, 4.237, 5.382], [4.991, 3.874, 12.58], [4.783, 0.661, 10.772], [2.328, 1.877, 17.172], [1.226, 7.245, 8.471], [0.24, 4.218, 8.456], [2.864, 6.785, 14.703], [5.361, 7.169, 6.954], [0.87, 9.965, 8.294], [9.397, 2.346, 5.349], [9.617, 7.69, 10.495], [0.854, 1.324, 10.075], [4.699, 8.564, 6.568], [7.438, 0.314, 11.991], [9.644, 3.925, 5.75], [10.428, 0.563, 8.97], [10.138, 8.666, 14.086], [9.009, 0.159, 9.655], [4.219, 6.012, 6.887], [7.773, 5.666, 7.982], [6.551, 6.678, 5.962], [1.627, 2.217, 11.186], [4.811, 4.077, 11.002], [9.862, 4.069, 9.832], [0.819, 9.331, 6.794], [5.083, 2.3, 12.879], [2.749, 7.837, 8.309], [1.814, 3.294, 6.229], [8.512, 7.663, 9.287], [10.243, 6.604, 19.061], [3.805, 4.596, 13.463], [5.38, 6.267, 14.915], [3.434, 7.341, 11.362], [6.019, 4.172, 6.617], [0.948, 5.666, 8.567], [7.937, 9.999, 10.71], [6.551, 9.578, 9.868], [9.992, 1.498, 7.716], [10.318, 3.91, 14.505], [1.41, 1.772, 5.818], [3.581, 4.44, 10.025], [2.364, 9.515, 6.344], [7.235, 5.285, 6.472], [4.487, 6.93, 12.538], [2.321, 3.501, 10.444], [0.572, 7.916, 9.818], [9.814, 3.077, 13.172], [8.948, 4.934, 10.916], [4.112, 3.984, 8.535], [5.928, 7.349, 8.482], [10.37, 1.303, 6.135], [7.475, 5.555, 10.412], [0.617, 2.756, 12.298], [1.483, 3.366, 7.827], [7.207, 8.776, 15.123], [4.106, 8.598, 10.594], [8.842, 3.988, 12.216], [3.225, 6.028, 10.37], [8.346, 4.826, 5.356], [3.27, 1.791, 15.874], [3.325, 5.356, 22.834], [10.324, 0.105, 22.831], [8.595, 1.38, 21.006], [6.823, 7.884, 22.643], [9.556, 4.563, 17.446], [7.184, 3.79, 18.592], [1.58, 5.628, 19.219], [8.334, 6.281, 13.925], [1.599, 1.658, 20.968], [0.14, 9.384, 18.937], [10.325, 3.882, 24.219], [8.496, 9.096, 20.4], [8.573, 2.588, 24.591], [10.344, 1.494, 19.058], [1.574, 1.219, 23.113], [7.528, 6.415, 16.335], [5.073, 7.841, 24.599], [3.325, 3.881, 24.216], [6.649, 8.764, 18.475], [5.076, 1.218, 23.113], [5.017, 7.227, 20.867], [1.63, 6.672, 20.975], [6.849, 1.291, 18.788], [3.323, 2.63, 22.63], [3.972, 0.08, 15.295], [5.06, 1.504, 20.984], [1.578, 5.029, 24.65], [3.324, 0.103, 22.828], [8.574, 6.474, 23.131], [1.573, 2.588, 24.584], [8.624, 3.794, 20.637], [6.655, 2.364, 17.018], [8.574, 10.285, 24.647], [10.325, 5.358, 22.838], [6.924, 7.788, 20.371], [10.323, 9.138, 24.226], [1.699, 0.154, 19.37], [4.303, 8.79, 16.28], [5.074, 2.587, 24.585], [10.317, 2.634, 22.632], [8.672, 5.235, 19.246], [5.075, 5.028, 24.649], [5.291, 4.893, 18.634], [10.315, 7.885, 22.644], [8.572, 7.842, 24.605], [1.459, 9.259, 20.986], [6.823, 2.632, 22.631], [0.516, 4.092, 19.904], [8.574, 1.221, 23.116], [6.88, 2.516, 20.401], [5.076, 6.47, 23.127], [6.826, 3.88, 24.219], [3.31, 4.635, 19.463], [5.366, 3.914, 20.462], [1.601, 8.329, 16.118], [3.205, 8.229, 20.587], [3.324, 9.137, 24.222], [6.826, 5.357, 22.835], [1.575, 10.284, 24.644], [10.293, 8.109, 20.49], [5.073, 10.283, 24.645], [1.572, 7.842, 24.597], [8.576, 5.03, 24.651], [6.175, 7.883, 16.768], [3.594, 2.792, 20.495], [6.824, 9.136, 24.225], [1.748, 0.373, 17.327], [1.574, 6.471, 23.127], [6.825, 0.103, 22.831], [3.322, 7.881, 22.642], [1.885, 5.649, 17.096], [2.093, 7.748, 12.268], [6.34, 4.545, 13.102], [8.916, 8.832, 11.404], [1.496, 8.288, 14.072], [7.444, 0.429, 14.209], [2.925, 2.023, 18.73], [2.722, 1.377, 12.048], [2.919, 7.337, 16.871], [10.207, 2.524, 20.57], [4.739, 6.54, 17.456], [8.206, 1.012, 16.452], [6.921, 6.224, 19.076], [9.074, 8.517, 16.912], [5.74, 0.936, 15.755], [0.334, 4.59, 16.183], [1.299, 3.09, 16.865], [2.575, 7.491, 18.725], [2.274, 9.868, 14.17], [10.442, 6.395, 15.522], [8.558, 6.602, 20.979], [7.066, 5.24, 14.713], [8.652, 10.317, 18.333], [9.052, 1.794, 13.708], [5.017, 3.524, 17.3], [9.002, 7.628, 15.333], [7.402, 3.626, 15.567], [4.683, 10.442, 13.408]]}, "structure_after_r2SCAN": {"cell_angstrom": [10.5, 10.5, 30.0], "elements": "O Si Si Si O O O Si O O O Si Si O Si O Si Si Si O Si O O Si O O O Si Si O O O O O Si O O Si O O Si O O O O Si O O Si O O O O Si O Si O O O Si Si O O Si O O O O O O O O O O O O O O O Hf O O O Hf O O O Hf O O Hf O Hf O O O O Hf O O O Hf O O Hf O O Hf Hf Hf O O O Hf O Hf O O O O O Hf Hf Hf Hf O O O Hf Hf O O Hf O O O Hf Hf Hf O Hf O O O O O O Nb Th O O Nb Nb O O O O O Nb O O O O O Nb Th O O Nb O O", "tags": "001111000001101110010001101001100011101001111100110101001111100011011110122121111112121212212111211222211221211221212212121221111222122211212221111111111111111111111111111", "positions_angstrom": [[3.377, 3.662, 6.026], [4.443, 4.417, 7.01], [7.296, 6.624, 9.127], [4.346, 1.061, 12.242], [9.774, 6.291, 11.247], [3.825, 9.994, 19.366], [4.053, 10.207, 8.475], [3.452, 9.07, 7.472], [10.32, 10.194, 5.84], [0.429, 7.787, 7.123], [9.6, 4.135, 7.337], [4.302, 6.198, 13.823], [4.929, 9.85, 9.861], [0.727, 4.237, 5.382], [5.075, 3.914, 12.534], [4.815, 0.674, 10.764], [2.621, 2.139, 16.929], [1.226, 7.245, 8.471], [0.24, 4.218, 8.456], [3.075, 6.869, 14.65], [5.361, 7.169, 6.954], [0.87, 9.965, 8.294], [9.397, 2.346, 5.349], [9.614, 7.698, 10.471], [0.866, 1.319, 10.079], [4.699, 8.564, 6.568], [7.443, 0.366, 11.912], [9.644, 3.925, 5.75], [10.428, 0.563, 8.97], [10.235, 8.812, 13.968], [9.013, 0.148, 9.629], [4.219, 6.012, 6.887], [7.773, 5.666, 7.982], [6.551, 6.678, 5.962], [1.669, 2.231, 11.156], [4.84, 4.1, 10.968], [9.856, 4.06, 9.822], [0.819, 9.331, 6.794], [5.189, 2.341, 12.821], [2.749, 7.837, 8.309], [1.814, 3.294, 6.229], [8.517, 7.666, 9.257], [10.535, 6.74, 18.897], [3.929, 4.653, 13.451], [5.591, 6.355, 14.79], [3.477, 7.348, 11.317], [6.019, 4.172, 6.617], [0.948, 5.666, 8.567], [7.932, 10.001, 10.668], [6.554, 9.575, 9.829], [9.992, 1.498, 7.716], [10.345, 3.998, 14.41], [1.41, 1.772, 5.818], [3.596, 4.456, 10.011], [2.364, 9.515, 6.344], [7.235, 5.285, 6.472], [4.597, 6.96, 12.436], [2.339, 3.516, 10.411], [0.574, 7.93, 9.812], [9.867, 3.1, 13.114], [8.948, 4.94, 10.889], [4.112, 3.984, 8.535], [5.928, 7.349, 8.482], [10.37, 1.303, 6.135], [7.473, 5.572, 10.408], [0.681, 2.817, 12.257], [1.483, 3.366, 7.827], [7.406, 8.822, 14.962], [4.115, 8.62, 10.561], [8.853, 3.99, 12.188], [3.243, 6.041, 10.334], [8.346, 4.826, 5.356], [3.488, 2.137, 15.578], [3.624, 5.501, 22.632], [10.623, 0.25, 22.629], [8.91, 1.498, 20.799], [7.123, 8.028, 22.442], [9.777, 4.848, 17.186], [7.458, 3.893, 18.427], [1.854, 5.747, 19.044], [8.538, 6.317, 13.793], [1.884, 1.784, 20.759], [0.474, 9.511, 18.685], [10.624, 4.027, 24.017], [8.814, 9.22, 20.175], [8.872, 2.734, 24.389], [10.636, 1.606, 18.817], [1.874, 1.364, 22.911], [7.711, 6.474, 16.173], [5.373, 7.986, 24.397], [3.624, 4.026, 24.014], [6.925, 8.872, 18.302], [5.376, 1.363, 22.911], [5.312, 7.363, 20.664], [1.91, 6.826, 20.795], [7.145, 1.373, 18.66], [3.622, 2.775, 22.428], [3.941, 0.222, 15.321], [5.347, 1.628, 20.783], [1.878, 5.174, 24.448], [3.624, 0.248, 22.626], [8.874, 6.619, 22.929], [1.873, 2.733, 24.382], [8.91, 3.902, 20.471], [6.803, 2.403, 16.914], [8.874, 10.43, 24.445], [10.625, 5.503, 22.636], [7.226, 7.915, 20.173], [10.623, 9.283, 24.024], [2.014, 0.284, 19.118], [4.516, 8.869, 16.174], [5.374, 2.732, 24.383], [10.616, 2.779, 22.43], [8.974, 5.349, 19.084], [5.374, 5.172, 24.447], [5.562, 5.02, 18.518], [10.615, 8.03, 22.442], [8.871, 7.987, 24.404], [1.771, 9.441, 20.764], [7.122, 2.776, 22.429], [0.71, 4.221, 19.633], [8.873, 1.366, 22.914], [7.17, 2.652, 20.222], [5.376, 6.615, 22.925], [7.125, 4.026, 24.017], [3.579, 4.77, 19.369], [5.655, 4.044, 20.336], [1.782, 8.452, 16.105], [3.504, 8.372, 20.382], [3.624, 9.282, 24.02], [7.126, 5.502, 22.634], [1.875, 10.429, 24.442], [10.615, 8.257, 20.28], [5.373, 10.428, 24.443], [1.871, 7.987, 24.396], [8.876, 5.174, 24.449], [6.38, 7.964, 16.626], [3.881, 2.915, 20.308], [7.124, 9.281, 24.023], [2.324, 0.507, 16.996], [1.874, 6.616, 22.925], [7.125, 0.248, 22.629], [3.622, 8.026, 22.44], [2.104, 5.746, 16.957], [2.15, 7.721, 12.236], [6.433, 4.612, 13.005], [8.889, 8.828, 11.379], [1.564, 8.269, 14.026], [7.45, 0.515, 14.115], [3.095, 2.216, 18.528], [2.781, 1.43, 12.033], [3.155, 7.467, 16.706], [10.496, 2.621, 20.352], [4.99, 6.623, 17.341], [8.33, 1.051, 16.284], [7.22, 6.331, 18.918], [9.299, 8.511, 16.765], [5.793, 0.956, 15.784], [0.572, 4.77, 15.961], [1.437, 3.211, 16.667], [2.86, 7.587, 18.583], [2.369, 9.847, 14.116], [10.83, 6.589, 15.117], [8.857, 6.732, 20.79], [7.251, 5.285, 14.576], [8.92, 10.406, 18.124], [9.153, 1.786, 13.63], [5.192, 3.573, 17.293], [9.164, 7.701, 15.151], [7.497, 3.652, 15.429], [4.725, 10.527, 13.433]]}, "run_times": ["melt and quench of 2 cells with the learned potential PET-MAD, 64 runs (171 atoms): 2,318 to 5,538 s each on 4 vCPUs (AMD EPYC, Intel Xeon).", "r²SCAN relaxation, 128 runs (171 atoms): 137 to 704 s each on 16 vCPUs (AMD EPYC, Intel Xeon).", "HSE06 single point, 4 runs (171 atoms): 494 to 1,164 s each on 16 vCPUs (AMD EPYC, Intel Xeon)."]}